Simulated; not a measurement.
{"formula": "Ba2YInTe5", "space_group": "Cmc2_1", "property": "the gap and the moments in a hybrid functional", "method": {"name": "a hybrid functional, starting from the crystal as relaxed in r²SCAN+rVV10", "program": "dft", "settings": {"hybrid": "PBE0"}, "run_in": "PBE0", "as_run": ["The DFT code calculated the crystal as relaxed in r²SCAN+rVV10, with no atom moved, in PBE0, which has 25% exact exchange at every range, with the rest of exchange and correlation from PBE."], "in_general": "Bands and any moments are made self-consistent in the hybrid from the ground state's magnetic order, with atoms held and without spin–orbit coupling. The less a crystal screens, the more exact exchange it needs. In our tests against 125 nonmagnetic solids' measured gaps, HSE06 was mostly nearer where PBE0 gave under 5 eV, which averaged 0.5 too wide. PBE0 was nearer above. Beyond 6.5 eV both fell short. The DFT code gives the levels and the moments, and our own scripts find the band edges among them.", "caveats": ["Spin–orbit coupling, which is left out, may narrow this gap. In our tests on 257 tellurides, pooled over methods from PBE and r²SCAN to hybrids and G₀W₀, it took 0.2 eV off the gap in the median, and up to 0.6."]}, "notes": ["The DFT code calculated the crystal as relaxed in r²SCAN+rVV10, with no atom moved, in PBE0, which has 25% exact exchange at every range, with the rest of exchange and correlation from PBE."], "values": {"band_gap_by_PBE0_in_eV": 2.02}, "structure": {"cell": {"a": 4.545, "b": 20.228, "c": 14.189}, "sites": [["Ba", "4a", 0, 0.1191, 0], ["Ba", "4a", 0, 0.1304, 0.3663], ["Y", "4a", 0, 0.2088, 0.6642], ["In", "4a", 0, 0.444, 0.249], ["Te", "4a", 0, 0.049, 0.6316], ["Te", "4a", 0, 0.2922, 0.0207], ["Te", "4a", 0, 0.3097, 0.3174], ["Te", "4a", 0, 0.3563, 0.681], ["Te", "4a", 0, 0.4956, 0.921]], "relaxed_in": "r²SCAN+rVV10", "starting_structure": "a measured one from the Crystallography Open Database"}, "notes_on_the_results": {"notes": ["Band gap (PBE0): 2.02 eV, direct, at Γ. Spin–orbit coupling, which is left out, may narrow this gap. In our tests on 257 tellurides, pooled over methods from PBE and r²SCAN to hybrids and G₀W₀, it took 0.2 eV off the gap in the median, and up to 0.6. r²SCAN+rVV10's own gap is 1.06 eV, and direct."]}, "run_times": {"this_calculation": ["PBE0 single point with band energies (18 atoms, 24 k-points, bands at 2 k-points): 55 s on 32 vCPUs (AMD EPYC)."]}}